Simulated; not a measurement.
{"formula": "CuS2", "space_group": "R-3m", "property": "optical response and colour of a metal", "method": {"name": "r²SCAN", "program": "dft", "known_error": "In our tests on 21 metals, its reflectance near 633 nm missed the measured one by 4 percentage points in the median, but by 19 to 28 in copper, TiN and AuAl₂, and in an earlier test by 38 in VN."}, "notes": ["The spectrum is that of independent particles, without local fields or spin–orbit coupling. The free electrons' damping isn't calculated, but taken as 0.1 eV. The transitions between bands are smeared by 0.1 eV, and their lifetimes, which would smooth peaks and dips, are left out.", "A reflectance is a flat surface's at normal incidence, and the colour is that of its mirror reflection in daylight. They and ε are means over polarisations. The film is free-standing and has that mean ε, and the sunlight is AM1.5G. The sphere is far smaller than the wavelength, and a value for a range is a mean over photon energy. The dip is the lowest clear local minimum from 390 to 750 nm, and its place is only rough.", "r²SCAN puts the filled d bands of Cu too high, so any transitions from them begin too low, in a true metal by some tenths of an eV.", "The lowest plasmon is taken as the first energy at which ε₁ rises through zero with an ε₂ under 2, or under 5 if that zero is sharp. The strongest peak of energy loss can lie far higher."], "caution": "The crystal's structure or ground state is in some doubt; see the notes after the results.", "structure": {"cell": {"a": 3.659, "c": 13.333}, "sites": [["Cu", "3a", 0, 0, 0], ["S", "6c", 0, 0, 0.424]], "relaxed_in": "r²SCAN", "starting_structure": "a calculated one from the Alexandria database"}, "values": {"unscreened_plasma_energy_of_free_electrons_eV": 5.19, "least_unscreened_plasma_energy_over_polarisations_eV": 4.83, "polarisation_of_plasmon_and_onset": "along c", "lowest_plasmon_eV": 2.03, "interband_onset_eV": null, "width_of_clear_window_above_plasmon_eV": 0.0, "reflectance_percent": {"450 nm": 17, "550 nm": 40, "633 nm": 56, "650 nm": 58}, "permittivity_at_633_nm": {"ε1": -3.3, "ε2": 3.0}, "dip_in_reflectance": {"wavelength_nm": 490, "reflectance_percent": 14}, "interband_ε2": {"0.5 eV": 11, "0.75 eV": 9.2, "1 eV": 7.7, "1.25 eV": 11, "1.5 eV": 6.9, "2 eV": 2.3, "3 eV": 6.3, "5 eV": 4.2}, "plasmonic_quality_−ε1/ε2_at_633_nm": 1.1, "colour_CIELAB": {"L*": 68, "a*": 15, "b*": 34, "C*": 37}, "sunlight_absorbed_by_an_opaque_piece_percent": 44, "daylight_through_a_10_nm_film_percent": 81, "width_of_hyperbolic_range_eV": 0.11, "absorption_of_a_small_sphere_in_water_um2_per_um3": {"400 to 700 nm": 31, "700 to 1350 nm": 13}, "mean_interband_ε2_from_800_to_2500_nm": 9.2}, "ground_state": {"method": "r²SCAN", "program": "dft", "energy_above_hull_meV_per_atom": 42, "magnetic_order": "none"}, "notes_on_the_results": {"notes": ["The free electrons' plasma energy is 5.19 eV (4.8 across c and 5.8 along c). The plasmon is given for light polarised along c, where the crystal conducts best. With the transitions between bands, the lowest plasmon lies at 2.03 eV, where that polarisation's ε₁ rises through zero and ε₂, with the free electrons' part, is 3.3. With such a loss a zero counts only if its width is under a fifth of its energy, and this one's width is 0.38 eV. By axis, the lowest plasmons are: 2.40 eV across c and 2.03 eV along c.", "Up to 8 eV, the mean ε₂ of the transitions between bands has local peaks of 12 at 0.6 eV, 11 at 1.2 eV, 7.7 at 3.2 eV and 7.5 at 7.4 eV. For light polarised along c, the ε₂ of the transitions between bands is already over 1 at 0.3 eV, the lowest energy that is looked at, so no onset is given. It is over 1 at the plasmon, so no clear window, in which it would stay under 1, opens there.", "At 633 nm, by axis, ε is −4.4 + 2.7i across c and −1.2 + 3.7i along c. Depending on the polarisation, it reflects 67% across c and 35% along c, a contrast of 31 points by the unrounded values.", "Between 0.5 and 5 eV, a small sphere of it in water absorbs with its most prominent peak at 2.08 eV, where its cross-section for each volume is 92 μm² per μm³ and ε is −3.2 + 1.7i for the polarisation that absorbs most. The sphere's plasmon needs ε₁ near −3.5 and a small ε₂.", "From 2.17 eV to 2.28 eV the crystal is hyperbolic: ε₁ is negative for one polarisation and positive for another, and in both larger in size than ε₂. The loss matters least at 2.21 eV, where ε is −1.7 + 1.1i across c and 3.4 + 2.2i along c. Its lower end is set by the positive ε₁, and just beyond it ε is 2.4 + 2.5i along c. Its upper end is set by the negative ε₁, and just beyond it ε is −0.95 + 0.96i across c.", "The remaining notes are on the crystal's structure and ground state.", "Another structure of this formula, one from the Materials Project in space group Pnnm, lies 34 meV per atom below the crystal."]}, "run_times": {"this_property": ["r²SCAN single point with independent-particle optics (3 atoms, 1,372 k-points, 33 bands, k·p interpolation between the k-points): 35 s on 4 vCPUs (Intel Xeon)."]}}